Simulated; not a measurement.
{"subject": "GaN with Ge on 6.25% of the Ga sites (2.7×10²¹ cm⁻³)", "series": ["Dopants on 6.25% of the Ga sites of GaN (2.7×10²¹ cm⁻³)", "Ge on Ga in GaN"], "host": {"name": "GaN", "space_group": "P6_3mc", "conventional_vectors_ang": {"a": [1.592, 2.757, 0.0], "b": [1.592, -2.757, 0.0], "c": [0.0, 0.0, -5.184]}, "about": "Its lattice was relaxed beforehand in our DFT code, with r²SCAN.", "conduction_edge_at": "Γ", "valence_edge_at": "Γ"}, "cell": {"about": "One neutral dopant in a periodic cell with the undoped lattice, so the dopants form an ordered array, all of them substitutional, with no pairs, clusters or compensating defects. It doesn't show whether so much can be dissolved, or how much of it would be active in a real sample. In particular, one neutral dopant can't form a negative DX centre by taking another's electron.", "formula": "Ga15N16Ge", "nearest_dopants_apart_ang": 6.4, "vectors_ang": [[3.184, -5.515, 0.0], [-3.184, -5.515, 0.0], [0.0, 0.0, -10.369]]}, "structure": {"method": "r²SCAN in VASP 6.6.1 (our patched build), on a k-mesh of 4×4×4, shifted off Γ, with our own optimiser. PBEsol first relaxed 6 starts with no symmetry in a cell of 72 atoms: the dopant on its site, with its neighbours moved out or in, with a bond broken in either of two ways, and shaken. r²SCAN then relaxed the lowest few there, each with the symmetry that it nearly had, and the best once more with no symmetry and a bond stretched. The lowest, and up to three others that might be lower at this concentration, were then relaxed in this cell. A form with less symmetry is taken only if it's lower by about 0.03 eV. In r²SCAN, a dopant whose valence differs from the replaced atom's began with a moment, and unless one is given lost it, or was lower without it. A hybrid's own relaxation, which wasn't run, might trap a carrier that this leaves free.", "site": "Ga site, beside 4 N", "point_group": "3m", "keeps_the_site's_symmetry": true, "dopant's_move_ang": 0.0, "bonds_ang": ["N 1.909", "N 1.909", "N 1.909", "N 1.909"], "the_replaced_atom's_bonds_ang": ["N 1.946", "N 1.946", "N 1.946", "N 1.954"], "atoms_near_the_dopant_ang": ["Ge 0.000 0.000 0.000", "N 0.000 1.804 -0.624", "N 0.000 0.000 1.909", "N -1.563 -0.902 -0.624", "N 1.563 -0.902 -0.624"]}, "lattice_strain": {"method": "r²SCAN in VASP 6.6.1 (our patched build): the doped cell's stress, less the undoped cell's and corrected for the plane waves' cutoff and the forces left on its atoms, over the host's stiffness. This is the strain that would free the cell, to first order, averaged over the dopant's orientations. It includes the free carriers' own effect. The bands below are at the undoped lattice, and the gap's further change is the undoped host's under this strain, in r²SCAN.", "known_error": "Against measured lattices, for 17 dopants in Si, Ge, diamond, GaAs, GaSb and two oxides, the median error in the strain over the dopants' density was 0.25 Å³, or 9%, with every sign right, which passed our check. In those oxides, Nb's in SrTiO₃ was 1% too large, and Sn's in In₂O₃ 37% too small. It has no layered host.", "mean_linear_strain_percent": 0.366, "by_axis_percent": {"across c": 0.298, "along c": 0.501}, "linear_strain_over_the_dopants'_density_ang3": 1.33, "gap's_further_change_eV": -0.083}, "bands": {"method": "Each method is a self-consistent run in VASP 6.6.1 (our patched build) on the structure above, with a Gaussian smearing of 0.08 eV and no spin–orbit coupling. Our own script unfolds its orbitals by projecting them on the host's Bloch states. A doped cell's band edge is where most of the weight of the host's edge state has gone, so the dopant's own states may lie in the gap beyond it. Where the dopant splits degenerate states, an edge or valley is the mean of those that fold onto one k-point of the cell. Changes are from the same cell with no dopant, and an edge's own shift is against the mean potential at the cores of the host's atoms beyond the dopant's neighbours. A share on an atom is that of the weight within all the atoms' spheres. Carriers count as free where over half of their orbital (or 35%, if that gives a whole number of them) lies on the host's few states nearest the edge, or nearly all on its nearest dozen, and the edge itself holds some. Two filled orbitals that share one such state evenly count as one. The plane waves reach 430 eV, with the PAW files Ga_d_GW, Ge_d_GW and N_GW. The undoped host's Fermi surface for that many carriers comes from fine k-meshes of its primitive cell, in the same method, at 0 K, and gives the rigid bands' values. The unfolded band's shift and slope at one pair of k-points then give the values with the dopant, and those with the same carriers in a uniform background in its place. Those points lie away from the array's Bragg planes, on HSE06's surface for the nearest of 0.5, 1, 2 or 3 carriers in the cell. An ordered array also slows an orbital just by mixing in the host's states that it folds nearby, as a random alloy wouldn't. So the slope is divided by that which the same mixture of up to 14 of the nearest would have in the rigid bands. The Fermi level and the edges keep the array's repulsion between those states, except among nearly level ones, whose mean is taken. The optical mass is ne²/ε₀ωp², with ωp unscreened, so a measured plasma edge lies lower by about √ε∞. It has no enhancement by phonons. None of these functionals has the carriers' dynamical screening, which narrows a real doped crystal's gap, and only the hybrid has part of their exchange. The absorption edge is the lowest vertical transition that the carriers don't block, whether or not it's allowed, with no excitons or band tails. The band that holds no carriers is taken to shift as its edge does. The array folds host states near the conduction edge onto each other, and the dopant's self-consistent potential mixes them. The scattering potential is the root-mean-square matrix element between those that first become nearly level, about 1.21 eV from the edge and 0.61 Å⁻¹ apart, times the cell's volume. Where a second band is nearly level at the same wavevector, the mean includes the element with it too, which may be zero by symmetry. In the Born approximation the rate of scattering between them goes as its square. It isn't a mobility, and says nothing of scattering between other states. It's left out where the dopant mixes them strongly with further levels.", "known_error": "The masses missed our check against measured plasma energies: for 10 pairs of host and dopant, HSE06's median error was 32%, and the meta-GGAs' 19 to 34%. In HSE06, Mo in In₂O₃ got no mass, and counts as a miss. P in Ge was within 1%, Sn in In₂O₃ about 10% too light, C in GaAs 45% too heavy, and Nb in SrTiO₃ 65% too light. Two labs' masses for Al in ZnO themselves differ by a factor of 1.8. The rise of the absorption edge, or of the Fermi level over the valence edge, missed our check: for 10 donors in oxides and GaN, HSE06's was always above the measured one, by a median of 0.24 eV, or 82%, and the meta-GGAs' by 0.23 to 0.29 eV. It had the right order in 39 of the 41 pairs of one lab's samples that differ by over 0.05 eV. The gap's narrowing by carriers missed our check: for Si in β-Ga₂O₃ and Zn in GaAs, HSE06 gave only about 12% of that inferred from measurements, and the meta-GGAs about 5%. In our tests on F in ZnO and Al in Si, a cutoff of 620 eV with finer grids moved the meta-GGAs' change of gap, Fermi level and mass by at most 1%. For Al in 54 atoms of Si, a finer k-mesh moved HSE06's by 3%, 1% and under 1%. The array's shape matters. For 147 dopants in two shapes of cell, scaled to one concentration, r²SCAN's change of gap differed by a median of 0.012 eV (28% of it), and for one in ten by over 0.04 eV, or more than its own size. Between two shapes of cell, for 120 donors and acceptors in r²SCAN, the dopant's effect on the Fermi level differed by a median of 0.006 eV (2% of its depth), and for one in ten by over 0.04 eV (9%). Its effect on the mass differed by under 4% of the mass for nine in ten.", "HSE06, a screened hybrid": {"k_mesh": "3×3×3, through Γ", "spin": "It was run without spin.", "outcome": "Each dopant gives 1 free electron to the host's conduction band, or 2.7×10²¹ cm⁻³.", "undoped_gap_eV": 3.199, "gap_change_eV": -0.394, "conduction_edge": {"shift_eV": -0.474, "weight_kept_percent": 94, "on_the_dopant_percent": 7.6}, "valence_edge": {"shift_eV": -0.08, "weight_kept_percent": 92, "on_the_dopant_percent": 0.3}, "free_electrons": {"with_the_dopant": {"fermi_level_above_the_conduction_edge_eV": 1.968, "fermi_level_above_the_valence_edge_eV": 4.774, "absorption_edge's_rise_eV": 1.91, "optical_mass_in_electron_masses": 0.586, "unscreened_plasma_energy_eV": 2.54}, "undoped_in_a_uniform_background": {"gap_change_eV": -0.26, "fermi_level_above_the_conduction_edge_eV": 1.992, "absorption_edge's_rise_eV": 2.067, "optical_mass_in_electron_masses": 0.59, "unscreened_plasma_energy_eV": 2.53}, "undoped_with_rigid_bands": {"fermi_level_above_the_conduction_edge_eV": 1.897, "absorption_edge's_rise_eV": 2.232, "optical_mass_in_electron_masses": 0.613, "optical_mass_by_axis": {"across c": 0.639, "along c": 0.567}, "unscreened_plasma_energy_eV": 2.49, "states_at_the_fermi_level_per_eV_cm3": 3.6e+21}}, "band_at_the_fermi_surface": {"slope_over_the_undoped_band's": 1.05, "with_only_the_seven_nearest_put_down_to_the_array": 1.03, "with_the_array's_own_slowing": 1.0, "weight_kept_percent": 90, "on_the_dopant_percent": 8.7, "mostly_in_its_shell": "s", "on_the_replaced_atom_when_undoped_percent": 2.1}, "scattering_potential_for_electrons_eV_ang3": 97.0, "notes": ["The dopant's effect on the Fermi level's depth is uncertain. Against the uniform background it's -0.02 eV by the sampled k-points, but -0.08 eV by the two cells' own k-meshes, of a depth of 1.97 eV."]}, "r²SCAN, a meta-GGA": {"k_mesh": "6×6×6, shifted off Γ", "spin": "It was run without spin.", "outcome": "Each dopant gives 1 free electron to the host's conduction band, or 2.7×10²¹ cm⁻³.", "undoped_gap_eV": 2.327, "gap_change_eV": -0.189, "conduction_edge": {"shift_eV": -0.265, "weight_kept_percent": 95, "on_the_dopant_percent": 6.9}, "valence_edge": {"shift_eV": -0.075, "weight_kept_percent": 92, "on_the_dopant_percent": 0.3}, "free_electrons": {"with_the_dopant": {"fermi_level_above_the_conduction_edge_eV": 1.873, "fermi_level_above_the_valence_edge_eV": 4.01, "absorption_edge's_rise_eV": 2.005, "optical_mass_in_electron_masses": 0.636, "unscreened_plasma_energy_eV": 2.44}, "undoped_in_a_uniform_background": {"gap_change_eV": -0.053, "fermi_level_above_the_conduction_edge_eV": 1.897, "absorption_edge's_rise_eV": 2.165, "optical_mass_in_electron_masses": 0.637, "unscreened_plasma_energy_eV": 2.44}, "undoped_with_rigid_bands": {"fermi_level_above_the_conduction_edge_eV": 1.883, "absorption_edge's_rise_eV": 2.205, "optical_mass_in_electron_masses": 0.638, "optical_mass_by_axis": {"across c": 0.663, "along c": 0.593}, "unscreened_plasma_energy_eV": 2.44, "states_at_the_fermi_level_per_eV_cm3": 3.7e+21}, "rigid_bands'_change_with_spin_orbit_coupling": {"fermi_level's_depth_eV": -0.001, "optical_mass_percent": 0}}, "band_at_the_fermi_surface": {"slope_over_the_undoped_band's": 1.0, "with_only_the_seven_nearest_put_down_to_the_array": 0.99, "with_the_array's_own_slowing": 0.96, "weight_kept_percent": 90, "on_the_dopant_percent": 8.5, "mostly_in_its_shell": "s", "on_the_replaced_atom_when_undoped_percent": 2.2}, "scattering_potential_for_electrons_eV_ang3": 80.0, "notes": ["The dopant's effect on the Fermi level's depth is uncertain. Against the uniform background it's -0.02 eV by the sampled k-points, but -0.06 eV by the two cells' own k-meshes, of a depth of 1.87 eV."]}, "TASK, a meta-GGA made for band gaps": {"k_mesh": "6×6×6, shifted off Γ", "spin": "It was run without spin.", "outcome": "Each dopant gives 1 free electron to the host's conduction band, or 2.7×10²¹ cm⁻³.", "undoped_gap_eV": 2.987, "gap_change_eV": -0.244, "conduction_edge": {"shift_eV": -0.323, "weight_kept_percent": 94, "on_the_dopant_percent": 7.7}, "valence_edge": {"shift_eV": -0.078, "weight_kept_percent": 92, "on_the_dopant_percent": 0.3}, "free_electrons": {"with_the_dopant": {"fermi_level_above_the_conduction_edge_eV": 1.889, "fermi_level_above_the_valence_edge_eV": 4.632, "absorption_edge's_rise_eV": 1.973, "optical_mass_in_electron_masses": 0.601, "unscreened_plasma_energy_eV": 2.51}, "undoped_in_a_uniform_background": {"gap_change_eV": -0.101, "fermi_level_above_the_conduction_edge_eV": 1.92, "absorption_edge's_rise_eV": 2.146, "optical_mass_in_electron_masses": 0.6, "unscreened_plasma_energy_eV": 2.51}, "undoped_with_rigid_bands": {"fermi_level_above_the_conduction_edge_eV": 1.897, "absorption_edge's_rise_eV": 2.225, "optical_mass_in_electron_masses": 0.603, "optical_mass_by_axis": {"across c": 0.629, "along c": 0.556}, "unscreened_plasma_energy_eV": 2.51, "states_at_the_fermi_level_per_eV_cm3": 3.5e+21}}, "band_at_the_fermi_surface": {"slope_over_the_undoped_band's": 1.0, "with_only_the_seven_nearest_put_down_to_the_array": 0.99, "with_the_array's_own_slowing": 0.96, "weight_kept_percent": 88, "on_the_dopant_percent": 9.7, "mostly_in_its_shell": "s", "on_the_replaced_atom_when_undoped_percent": 2.3}, "scattering_potential_for_electrons_eV_ang3": 93.0, "notes": ["The dopant's effect on the Fermi level's depth is uncertain. Against the uniform background it's -0.03 eV by the sampled k-points, but -0.07 eV by the two cells' own k-meshes, of a depth of 1.89 eV."]}, "LAK, a meta-GGA made for gaps and bonding": {"k_mesh": "6×6×6, shifted off Γ", "spin": "It was run without spin.", "outcome": "Each dopant gives 1 free electron to the host's conduction band, or 2.7×10²¹ cm⁻³.", "undoped_gap_eV": 2.704, "gap_change_eV": -0.202, "conduction_edge": {"shift_eV": -0.275, "weight_kept_percent": 95, "on_the_dopant_percent": 7.2}, "valence_edge": {"shift_eV": -0.074, "weight_kept_percent": 91, "on_the_dopant_percent": 0.3}, "free_electrons": {"with_the_dopant": {"fermi_level_above_the_conduction_edge_eV": 1.842, "fermi_level_above_the_valence_edge_eV": 4.344, "absorption_edge's_rise_eV": 1.958, "optical_mass_in_electron_masses": 0.623, "unscreened_plasma_energy_eV": 2.46}, "undoped_in_a_uniform_background": {"gap_change_eV": -0.051, "fermi_level_above_the_conduction_edge_eV": 1.865, "absorption_edge's_rise_eV": 2.131, "optical_mass_in_electron_masses": 0.624, "unscreened_plasma_energy_eV": 2.46}, "undoped_with_rigid_bands": {"fermi_level_above_the_conduction_edge_eV": 1.853, "absorption_edge's_rise_eV": 2.171, "optical_mass_in_electron_masses": 0.625, "optical_mass_by_axis": {"across c": 0.649, "along c": 0.583}, "unscreened_plasma_energy_eV": 2.46, "states_at_the_fermi_level_per_eV_cm3": 3.6e+21}}, "band_at_the_fermi_surface": {"slope_over_the_undoped_band's": 1.0, "with_only_the_seven_nearest_put_down_to_the_array": 0.99, "with_the_array's_own_slowing": 0.96, "weight_kept_percent": 90, "on_the_dopant_percent": 8.9, "mostly_in_its_shell": "s", "on_the_replaced_atom_when_undoped_percent": 2.3}, "scattering_potential_for_electrons_eV_ang3": 83.0, "notes": ["The dopant's effect on the Fermi level's depth is uncertain, as another method's note shows."]}, "agreement": "The methods agree on the number of free carriers. At the undoped lattice the gap narrows in HSE06, r²SCAN, TASK and LAK. Against the rigid bands', the optical mass changes by no more than 8% in HSE06, r²SCAN, TASK and LAK."}, "run_times": ["PBEsol relaxation of a doped cell in VASP, 6 runs (72 atoms): 195 to 333 s each on 8 vCPUs (AMD EPYC, Intel Xeon).", "r²SCAN relaxation of a doped cell in VASP, 3 runs (72 atoms): 1,233 to 4,435 s each on 32 vCPUs (AMD EPYC, Intel Xeon).", "r²SCAN relaxation of a doped cell in VASP (32 atoms): 342 s on 16 vCPUs (AMD EPYC).", "r²SCAN bands of the doped cell in VASP (32 atoms): 480 s on 16 vCPUs (AMD EPYC).", "r²SCAN stress of the doped cell in VASP (32 atoms): 938 s on 16 vCPUs (AMD EPYC).", "r²SCAN stress of the undoped cell in VASP (32 atoms): 796 s on 16 vCPUs (AMD EPYC).", "r²SCAN bands of the undoped cell in VASP (32 atoms): 345 s on 16 vCPUs (AMD EPYC).", "r²SCAN bands of the undoped cell with carriers in a uniform background in VASP (32 atoms): 261 s on 16 vCPUs (AMD EPYC).", "TASK bands of the doped cell in VASP (32 atoms): 423 s on 16 vCPUs (AMD EPYC).", "TASK bands of the undoped cell in VASP (32 atoms): 553 s on 16 vCPUs (AMD EPYC).", "TASK bands of the undoped cell with carriers in a uniform background in VASP (32 atoms): 440 s on 16 vCPUs (AMD EPYC).", "LAK bands of the doped cell in VASP (32 atoms): 521 s on 16 vCPUs (AMD EPYC).", "LAK bands of the undoped cell in VASP (32 atoms): 384 s on 16 vCPUs (AMD EPYC).", "LAK bands of the undoped cell with carriers in a uniform background in VASP (32 atoms): 401 s on 16 vCPUs (AMD EPYC).", "HSE06 bands of the doped cell in VASP (32 atoms): 2,587 s on 32 vCPUs (AMD EPYC).", "HSE06 bands of the undoped cell in VASP (32 atoms): 2,737 s on 32 vCPUs (AMD EPYC).", "HSE06 bands of the undoped cell with carriers in a uniform background in VASP (32 atoms): 2,356 s on 32 vCPUs (AMD EPYC)."]}